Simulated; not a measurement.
{"formula": "PbCd2F8", "space_group": "I-42m", "property": "refractive index and optical absorption", "method": {"name": "r²SCAN by independent particles, moved to HSE06's gap, without excitons, local fields, phonons or spin–orbit coupling", "program": "dft", "known_error": "In our tests on 54 crystals with direct gaps over 1.2 eV, it missed the refractive index measured below the gap by 3% on average, while Abbe numbers were about a quarter too high, and absorption near the edge was often only half the measured."}, "notes": ["If p, d or f levels of Pb form a band edge, spin–orbit coupling mixes them, which can brighten a weak or forbidden transition, though not one that parity forbids, and can shrink the spread between polarisations.", "The onsets share the error of HSE06's gap. In our tests on 31 oxides and halides of Zn, Cd, Ga, In, Ge, Sn or Sb, HSE06's gap was nearly always narrower than the measured one, by 0.55 eV on average.", "The remaining notes are on the crystal's structure and ground state.", "The gap of a halide in r²SCAN is typically 25 to 35% too narrow, by our tests."], "structure": {"cell": {"a": 5.181, "c": 11.299}, "sites": [["Pb", "2a", 0, 0, 0], ["Cd", "4e", 0, 0, 0.3236], ["F", "8i", 0.185, 0.185, 0.167], ["F", "8i", 0.2312, 0.2312, 0.4441]], "relaxed_in": "r²SCAN", "starting_structure": "a calculated one, made by putting other elements into a structure from the Materials Project or the Crystallography Open Database and relaxing it with the learned potential PET-OMat"}, "values": {"refractive_index_at_long_wavelengths": 1.64, "electronic_permittivity": 2.7, "refractive_index_at_589_nm": 1.67, "birefringence_at_long_wavelengths": 0.005, "birefringence_at_589_nm": 0.004, "abbe_number": 29, "onset_of_direct_absorption_at_1_per_μm_eV": 4.14, "onset_above_band_gap_eV": 0.61, "onset_of_direct_absorption_at_10_per_μm_eV": 4.69, "direct_absorption_at_589_nm_per_μm": 0, "efficiency_of_an_ideal_solar_cell_0.5_μm_thick_by_direct_absorption_percent": 0.0}, "ground_state": {"method": "r²SCAN", "program": "dft", "energy_above_hull_meV_per_atom": 19, "magnetic_order": "none"}, "notes_on_the_results": {"notes": ["Every transition is moved up by 1.32 eV, which makes the least direct gap 4.02 eV, as in HSE06. The band gap in HSE06 is 3.53 eV, and without phonons nothing is absorbed between the two.", "The transition across r²SCAN's least direct gap, at Γ, is weak: its Kane energy 2|p|²/m is 0.75 eV, as a mean over polarisations (0.00 across c and 2.2 along c). That is summed over the 2 transitions within about 0.03 eV of the lowest. The first transition at that point whose mean Kane energy is 1 eV or more lies 0.23 eV higher.", "Some polarisation reaches 1 per μm at 4.03 eV, and at 4.26 eV all of them do, a spread of 0.22 eV. By axis, it is first reached at 4.26 eV across c and 4.03 eV along c.", "Up to 11 eV, the mean ε₂, smoothed by 0.1 eV, has peaks of 2.1 at 5.7 eV, 1.9 at 8.4 eV and 1.2 at 9.9 eV."]}, "run_times": {"this_property": ["HSE06 single point with band energies (11 atoms, 75 k-points, bands at 5 k-points): 36 s on 16 vCPUs (Intel Xeon).", "r²SCAN single point with independent-particle optics (11 atoms, 147 k-points, 89 bands, k·p interpolation between the k-points): 47 s on 4 vCPUs (Intel Xeon).", "r²SCAN single point with independent-particle optics (11 atoms, 147 k-points, 1 k-point for the optics, 18 empty bands): 16 s on 4 vCPUs (Intel Xeon).", "Together these used 14 vCPU-minutes."]}}